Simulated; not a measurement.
{"formula": "Sr8Au2In", "space_group": "C2/m", "property": "plasma frequency and Fermi velocity", "method": {"name": "r²SCAN", "program": "The DFT code and BoltzTraP2 26.3.1", "known_error": "In our tests on 28 metals, its plasma frequencies missed the measured ones by 13% in the median and were mostly too high, most of all in the magnets Fe and FeSn, at 1.7 and 2.6 times the measured."}, "notes": ["BoltzTraP2 interpolated the bands from 1107 irreducible k-points. The sums over the Fermi surface are at 300 K, without spin–orbit coupling. The plasma frequency is Drude's, unscreened. All electrons are taken to have one mean free path λ, which isn't calculated. Correlations that make electrons heavier are left out."], "values": {"plasma_frequency_eV": 1.92, "rms_fermi_velocity_1e5_m_per_s": 2.81, "resistivity_times_mean_free_path_1e-16_ohm_m2": 41.0, "lowest_plasma_frequency_eV": 1.72, "highest_plasma_frequency_eV": 2.12, "resistivity_times_mean_free_path_along_best_axis_1e-16_ohm_m2": 36.8, "resistivity_times_mean_free_path_along_worst_axis_1e-16_ohm_m2": 45.7}, "structure": {"cell": {"a": 10.078, "b": 14.575, "c": 6.121, "beta": 103.86}, "sites": [["Sr", "4g", 0, 0.243, 0], ["Sr", "4i", 0.3709, 0, 0.1966], ["Sr", "8j", 0.1925, 0.1318, 0.5867], ["Au", "4h", 0, 0.3159, 0.5], ["In", "2a", 0, 0, 0]], "relaxed_in": "r²SCAN", "starting_structure": "a calculated one from the Alexandria database"}, "ground_state": {"method": "r²SCAN", "program": "dft", "energy_above_hull_meV_per_atom": 74, "magnetic_order": "none"}, "notes_on_the_results": {"notes": ["The plasma frequency is 2.12 eV along b, 1.90 at 3° from [101] and 1.72 at 24° from c, with a root mean square of 1.92. On their own k-mesh, these sums have 0.71 states per eV and atom at the Fermi level.", "The resistivity times λ is 36.8 × 10⁻¹⁶ Ω m² along b, 41.5 at 9° from the normal to the bc plane and 45.7 at 9° from c, with a harmonic mean of 41.0."]}, "run_times": {"this_property": ["r²SCAN single point with band energies, 8 runs (11 atoms, 135 k-points): from 8 s (bands at 63 k-points) to 34 s (bands at 320 k-points) on 16 vCPUs (AMD EPYC), summing to 3.4 min.", "BoltzTraP2, band interpolation and Boltzmann transport, 4 runs (11 atoms, 8 bands): from 3 s (63 irreducible k-points) to 6 s (1,107 irreducible k-points) on 4 vCPUs (AMD EPYC), summing to 15 s.", "Together these used 55 vCPU-minutes."]}}